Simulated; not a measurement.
{"formula": "TiNb2Ir", "space_group": "Ama2", "property": "optical response and colour of a metal", "method": {"name": "r²SCAN", "program": "dft", "known_error": "In our tests on 21 metals, its reflectance near 633 nm missed the measured one by 4 percentage points in the median, but by 19 to 28 in copper, TiN and AuAl₂, and in an earlier test by 38 in VN."}, "notes": ["The spectrum is that of independent particles, without local fields or spin–orbit coupling. The free electrons' damping isn't calculated, but taken as 0.1 eV. The transitions between bands are smeared by 0.1 eV, and their lifetimes, which would smooth peaks and dips, are left out.", "A reflectance is a flat surface's at normal incidence, and the colour is that of its mirror reflection in daylight. They and ε are means over polarisations. The film is free-standing and has that mean ε, and the sunlight is AM1.5G. The sphere is far smaller than the wavelength, and a value for a range is a mean over photon energy.", "The lowest plasmon is taken as the first energy at which ε₁ rises through zero with an ε₂ under 2, or under 5 if that zero is sharp. The strongest peak of energy loss can lie far higher. Over 8 eV ε₁ often grazes zero, so the plasmon can be many eV wide, and another zero could have counted. Its energy hasn't been tested against measurement."], "values": {"unscreened_plasma_energy_of_free_electrons_eV": 4.07, "least_unscreened_plasma_energy_over_polarisations_eV": 3.91, "polarisation_of_plasmon_and_onset": "none, as they are those of the mean ε", "lowest_plasmon_eV": 13.55, "interband_onset_eV": null, "reflectance_percent": {"450 nm": 63, "550 nm": 65, "633 nm": 66, "650 nm": 66}, "permittivity_at_633_nm": {"ε1": -6.1, "ε2": 37}, "interband_ε2": {"0.5 eV": 83, "0.75 eV": 61, "1 eV": 53, "1.25 eV": 51, "1.5 eV": 45, "2 eV": 36, "3 eV": 17, "5 eV": 13}, "plasmonic_quality_−ε1/ε2_at_633_nm": 0.16, "colour_CIELAB": {"L*": 84, "a*": -1, "b*": 2, "C*": 2}, "sunlight_absorbed_by_an_opaque_piece_percent": 35, "daylight_through_a_10_nm_film_percent": 12, "width_of_hyperbolic_range_eV": 0.0, "absorption_of_a_small_sphere_in_water_um2_per_um3": {"400 to 700 nm": 10, "700 to 1350 nm": 2.9}, "mean_interband_ε2_from_800_to_2500_nm": 56}, "structure": {"cell": {"a": 5.109, "b": 7.193, "c": 7.193}, "sites": [["Ti", "4b", 0.25, 0.1233, 0], ["Nb", "4a", 0, 0, 0.3693], ["Nb", "4b", 0.25, 0.3738, 0.2507], ["Ir", "4b", 0.25, 0.2487, 0.6237]], "relaxed_in": "r²SCAN", "starting_structure": "a calculated one from the Open Quantum Materials Database"}, "ground_state": {"method": "r²SCAN", "program": "dft", "energy_above_hull_meV_per_atom": 0, "magnetic_order": "none"}, "notes_on_the_results": {"notes": ["The free electrons' plasma energy is 4.07 eV (3.9 along a, 4.2 along b and 4.1 along c). The mean ε₁ first rises through zero at 0.72 eV, but with an ε₂ of 66 that is too damped to count as a plasmon. The lowest zero that is sharp, or has little loss, is the plasmon at 13.55 eV.", "The mean ε₂ of the transitions between bands is already over 1 at 0.3 eV, the lowest energy that is looked at, so no onset is given. A clear window, in which it stays under 1 just above the plasmon, is looked for only where the plasmon lies under 5 eV.", "At 633 nm, depending on the polarisation, it reflects 68% along a, 65% along b and 65% along c, a contrast of 4 points by the unrounded values.", "The absorption of a small sphere of it in water has no strong, clear peak between 0.5 and 5 eV, but rises to 40 μm² per μm³ by 5 eV. The sphere's plasmon needs ε₁ near −3.5 and a small ε₂.", "From 1.42 eV to 1.57 eV, ε₁ is negative for one polarisation and positive for another, and that is the widest of several such stretches. But to count as hyperbolic it has to be larger in size than ε₂ in both, and no such range is 0.05 eV wide. Within that stretch it comes nearest at 1.48 eV, where ε is 4.0 + 51i along a, −1.6 + 46i along b and 3.2 + 42i along c."]}, "run_times": {"this_property": ["r²SCAN single point with independent-particle optics (8 atoms, 432 k-points, 80 empty bands, k·p interpolation between the k-points): 30 min on 4 vCPUs (AMD EPYC)."]}}